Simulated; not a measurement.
{"formula": "KInSe2", "space_group": "C2/c", "property": "an insulator's quasiparticle gap, as photoemission measures it", "method": {"name": "G₀W₀, starting from the crystal as relaxed in r²SCAN+rVV10", "program": "dft", "settings": {"start": "r²SCAN"}, "as_run": ["G₀W₀ from r²SCAN, by the DFT code, on the structure that r²SCAN+rVV10 relaxed in the DFT code, with the screening's full dependence on frequency and without spin–orbit coupling or phonons."], "by_quantity": ["band gap, least direct gap: G₀W₀ from r²SCAN"], "in_general": "One step of many-body perturbation theory corrects a starting functional's band edges for screened exchange and correlation. Excitons, phonons and spin–orbit coupling, which usually lower absorption edges, are left out. Started from r²SCAN it averaged 0.1 eV above 24 simple solids' measured gaps, and started from HSE06 0.3, scattering by 0.2. From r²SCAN, shallow filled d levels left gaps too narrow, by 1.4 eV in CuCl and 0.5 in ZnO, probably partly because our basis is incomplete. The DFT code calculates the quasiparticle levels. Our own scripts extrapolate them in plane waves and k-points, interpolate the corrections onto the crystal's denser bands, and for heavy atoms may estimate spin–orbit coupling from its effect in r²SCAN."}, "notes": ["G₀W₀ from r²SCAN, by the DFT code, on the structure that r²SCAN+rVV10 relaxed in the DFT code, with the screening's full dependence on frequency and without spin–orbit coupling or phonons."], "values": {"band_gap_by_G₀W₀_from_r²SCAN_in_eV": 3.14, "least_direct_gap_by_G₀W₀_from_r²SCAN_in_eV": 3.14, "excess_of_the_least_direct_gap_over_the_band_gap_by_G₀W₀_from_r²SCAN_in_eV": 0}, "structure": {"cell": {"a": 11.438, "b": 11.441, "c": 15.463, "beta": 98.7}, "sites": [["K", "8f", 0.0174, 0.1684, 0.3853], ["K", "8f", 0.232, 0.416, 0.1218], ["In", "8f", 0.1019, 0.1977, 0.6515], ["In", "8f", 0.146, 0.4461, 0.8425], ["Se", "4e", 0, 0.4131, 0.25], ["Se", "4e", 0, 0.9402, 0.25], ["Se", "8f", 0.0587, 0.3107, 0.9495], ["Se", "8f", 0.1989, 0.0599, 0.5505], ["Se", "8f", 0.238, 0.1737, 0.2596]], "relaxed_in": "r²SCAN+rVV10", "starting_structure": "a measured one from the Crystallography Open Database"}, "notes_on_the_results": {"notes": ["Band gap by G₀W₀: 3.14 eV, direct, at Γ. Other k-points, in another valley or along a flat band, lie so near an edge in energy that whether the gap is direct is too close to tell. Taken at face value, the valence band is 0.05 eV lower at a point near k = (0.3, 0.3, 0.3) than at Γ. Here k is in the reciprocal axes of the conventional cell.", "In r²SCAN without rVV10, G₀W₀'s two edge states lie 2.10 eV apart. With bare exact exchange in place of r²SCAN's exchange and correlation they would lie 8.1 eV apart, so screening takes back 5.0 eV. The quasiparticles' weights Z are 0.77 at the top and 0.81 at the bottom.", "Convergence: 9 k-points, with the screening and the empty bands cut off at 100 eV, give an unconverged 3.08 eV. Extrapolating the mesh, from 4 and 9 points, changes that by +0.02 eV. Extrapolating the basis, by runs with harder PAW files and cutoffs of up to 260 eV on a coarser mesh, and by a remainder that is fitted to higher cutoffs in small cells, changes it by +0.04 eV. The numerical error is about ±0.06 eV, mostly from the basis.", "Spin–orbit coupling narrows r²SCAN's gap by 0.09 eV, and with its effect on each edge G₀W₀ would give about 3.04 eV."], "on_the_method": {"caveats": ["The numerical error is about ±0.06 eV, mostly from the basis."], "uncertainty_of_the_calculation": {"band gap": "0.06 eV"}}}, "run_times": {"this_calculation": ["G₀W₀@r²SCAN quasiparticle energies with their ground state, 3 runs (32 atoms): from 30 s (1 k-point, 2,692 bands, 105 eV screening cutoff) to 36 s (1 k-point, 2,487 bands, 100 eV screening cutoff) on 16 vCPUs (AMD EPYC), summing to 1.7 min.", "G₀W₀@r²SCAN quasiparticle energies with their ground state, 4 runs (32 atoms): from 79 s (4 k-points, 2,487 bands, 100 eV screening cutoff) to 4.0 min (1 k-point, 9,769 bands, 260 eV screening cutoff) on 60 vCPUs (AMD EPYC), summing to 9.0 min.", "r²SCAN+rVV10 single point with band energies (32 atoms, 12 k-points, bands at 3 k-points): 14 s on 16 vCPUs (AMD EPYC).", "r²SCAN single point (32 atoms, 12 k-points): 15 s on 4 vCPUs (AMD EPYC).", "r²SCAN single point (32 atoms, 48 k-points): 14 s on 16 vCPUs (AMD EPYC).", "r²SCAN single point with band energies, 2 runs (32 atoms, 12 k-points): 17 s (bands at 5 k-points) and 41 s (bands at 36 k-points) on 16 vCPUs (AMD EPYC).", "r²SCAN+SOC single point with band energies (32 atoms, 12 k-points, with a search for the band edges over many further k-points): 51 s on 16 vCPUs (AMD EPYC).", "Together these used 10 vCPU-hours."]}}